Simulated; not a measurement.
{"formula": "AcH3F6", "space_group": "R3m", "property": "orbital make-up of the electronic states", "method": {"name": "r²SCAN, with Löwdin's projections of the states", "program": "our DFT code", "known_error": "In our tests on 61 crystals, our DFT code and VASP agreed within 0.05 eV on a centre and 1 point on a share nine times in ten, but another choice of orbitals often changes a share by 10 to 60% of itself, and typically moves a centre by 0.1 eV, or by 0.3 for an early metal's d and 0.7 for a metal's p."}, "notes": ["Our DFT code projects the states on free atoms' orbitals, made orthogonal by Löwdin's method, and our own script averages over energy, so counts and shares are approximate.", "A shell's centre is the mean energy of the middle 80% of its filled states, over all its element's atoms, and its marks are the means around their 10% and 90% points. Its count includes its share of the bonds, so a formally empty shell has one too.", "What a shell has below the lowest energy that is counted, as in the 2s bands of N, O and F, is left out, so its count can be short.", "Energies are from the valence-band top, and states are counted down to −12 eV. A shell may have gaps between its marks, so its centre is a mean and needn't be a level. Weight in a distant band can pull a mark far out, and the centre too.", "The shares of the highest filled and the lowest empty state are means over any states that are degenerate with them. Those within 0.3 eV can differ, since a flatter band nearby can outweigh that state.", "The d shell of Ac is wide enough to take in part of the neighbours' states, so its weight in the filled states can be too high.", "The f shell of Ac is empty in the free atom, so its count is mixed in from other states, and its weight in the filled states depends much on the projection.", "r²SCAN puts the empty f levels of Ac too low, so their share of the lowest empty states can be too high.", "The values leave out spin–orbit coupling.", "The remaining notes are on the crystal's structure and ground state.", "The gap of a halide in r²SCAN is typically 25 to 35% too narrow, by our tests."], "caution": "Some of these results are doubtful; see the notes after them.", "structure": {"cell": {"a": 10.907, "c": 4.05}, "sites": [["Ac", "3a", 0, 0, 0], ["H", "9b", 0.1494, 0.8506, 0.5749], ["F", "9b", 0.0841, 0.9159, 0.4975], ["F", "9b", 0.2006, 0.7994, 0.6634]], "relaxed_in": "r²SCAN", "starting_structure": "a calculated one from the Alexandria database"}, "values": {"filled_shells": {"Ac 6d": {"electrons_per_atom": 0.8, "centre_eV": -2.01, "lower_mark_eV": -5.1, "upper_mark_eV": -1.0}, "Ac 5f": {"electrons_per_atom": 0.4, "centre_eV": -1.35, "lower_mark_eV": -4.1, "upper_mark_eV": -0.6}, "H 1s": {"electrons_per_atom": 0.3, "centre_eV": -5.09, "lower_mark_eV": -5.7, "upper_mark_eV": -4.8}, "F 2p": {"electrons_per_atom": 5.6, "centre_eV": -1.28, "lower_mark_eV": -4.5, "upper_mark_eV": -0.3}}, "shares_within_0.3_eV_of_the_valence_band_top_percent": {"F 2p": 99, "the rest": 1}, "shares_within_0.3_eV_of_the_conduction_band_bottom_percent": {"H 1s": 13, "Ac 6d": 7, "Ac 5f": 3, "F 2p": 2, "the rest": 75}, "shares_of_the_highest_filled_state_percent": {"F 2p": 100}, "shares_of_the_lowest_empty_state_percent": {"H 1s": 13, "Ac 6d": 6, "Ac 5f": 2, "F 2p": 1, "the rest": 78}}, "ground_state": {"method": "r²SCAN", "program": "our DFT code", "energy_above_hull_meV_per_atom": 68, "magnetic_order": "none"}, "notes_on_the_results": {"notes": ["The rest of the states lies in shells that aren't named, such as most elements' outer s, or in no orbital, as between the atoms. At the conduction-band bottom it is so large that the named shells are a poor description. Most metals' empty p shells aren't projected on, so their neighbours' counts and shares take in part of that weight.", "The remaining notes are on the crystal's structure and ground state.", "The crystal lies 68 meV per atom above another structure of this formula, one from our own calculations in space group Pm-3."]}, "run_times": {"this_property": ["Our DFT code, r²SCAN single point with density of states (10 atoms, 7×7×7 k-mesh, 15×15×15 k-mesh for the density of states): 31 s on 16 vCPUs (Intel Xeon)."]}}